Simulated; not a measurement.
{"formula": "Y7Pd2Se2", "space_group": "Imm2", "property": "surface energy and work function", "of": {"face": "(0 1 0)", "termination": "half a plane of YSe2, with Y at 1.83 Å beneath it as cut"}, "method": {"name": "r²SCAN on a slab", "program": "dft", "known_error": "In our r²SCAN tests on four faces of Fe and Ni, work functions were 0.25 to 1.0 eV too low, and Fe's mean surface energy matched measurement; other magnets' are untested."}, "notes": ["The slab was started in the crystal's magnetic order, and no other was tried at the face.", "The surface stress is rough: in our test on one face of a metal, it went from 0.8 to 1.9 N/m with the mesh and the thickness.", "The cut leaves half of one plane on each side, and a face that ends in a whole plane can have very different values.", "The cut breaks 16.2 Y–Se (2.99 to 3.13 Å), 13.5 Y–Y (3.59 to 3.70 Å) and 2.7 Y–Pd (3.78 Å) bonds per nm², for the two new faces together.", "The slab is bare and stoichiometric. A learned potential (PET-OMat) chose its cut and starting positions, from which r²SCAN relaxed it. A reconstruction may have been missed, and no other thickness was tried."], "caution": "The crystal's structure or ground state is in some doubt; see the notes after the results.", "structure": {"cell": {"a": 3.881, "b": 15.317, "c": 9.543}, "sites": [["Y", "2a", 0, 0, 0], ["Y", "4d", 0, 0.1195, 0.4048], ["Y", "4d", 0, 0.3151, 0.6105], ["Y", "4d", 0, 0.3651, 0.2513], ["Pd", "4d", 0, 0.2406, 0.9129], ["Se", "2a", 0, 0, 0.6523], ["Se", "2b", 0, 0.5, 0.7506]], "relaxed_in": "r²SCAN", "starting_structure": "a calculated one, made by putting other elements into a structure from the Materials Project or the Crystallography Open Database and relaxing it with the learned potential PET-OMat", "slab": {"atoms": 44, "thickness_A": 15.3, "surface_cell": {"a": 3.88, "b": 19.09, "gamma": 90.0}}}, "values": {"surface_energy_J_per_m2": 0.85, "work_function_eV": 3.28, "tensile_surface_stress_averaged_over_directions_N_per_m": 0.4, "outer_atoms_move_out_from_slab_middle_A": {"Y": -0.24, "Se": -0.13}}, "ground_state": {"method": "r²SCAN", "program": "dft", "energy_above_hull_meV_per_atom": 22, "magnetic_order": "ferromagnetic", "kind_of_order_is_decided_in_this_method": false}, "notes_on_the_results": {"notes": ["Another cut of this face gives 0.85 J/m², as the mean of its two sides.", "The remaining notes are on the crystal's structure and ground state.", "The magnetic order is undecided, since the lowest states are too close to rank with confidence. DFT often gives a metal weak moments that the real one lacks, so this one's may not be real."]}, "run_times": {"this_property": ["The learned potential PET-OMat, first guess at the structure, which DFT may not use (11 atoms): 7 s on 4 vCPUs (AMD EPYC).", "The learned potential PET-OMat, screening and relaxations of candidate slabs, 3 runs (at most 96 atoms): from 27 s (1 face) to 4.4 min (15 faces) on 16 vCPUs, summing to 5.8 min.", "r²SCAN relaxation in a fixed cell, 4 runs (spin-polarised, cell with vacuum): from 5.3 min (22 atoms, 40 k-points, 5 steps) to 17 min (66 atoms, 12 k-points, 7 steps) on 16 vCPUs, summing to 40 min.", "r²SCAN single point, 8 runs (spin-polarised): from 2.4 min (22 atoms, 84 k-points, cell with vacuum) to 11 min (11 atoms, 816 k-points) on 16 vCPUs, summing to 52 min.", "Together these used 26 vCPU-hours.", "These runs were for 4 cuts of its faces together."]}}